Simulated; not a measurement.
{"formula": "Ba3Sb2", "space_group": "R-3c", "property": "electric field gradients and quadrupole couplings", "method": {"name": "r²SCAN+rVV10", "program": "dft", "known_error": "In our tests on 74 crystals, 83 quadrupole couplings of various elements lay typically 10% from the measured ones, and within 25% four times in five, though small ones can be far off."}, "notes": ["The gradients are for atoms at rest. Vzz is the tensor's principal value of largest size. A coupling is the size of eQVzz/h, for the isotope's tabulated quadrupole moment Q (Stone, IAEA, INDC(NDS)-0833, 2021).", "Spin–orbit coupling is left out, which can move the gradients at and beside Sb. In our tests it moved some heavy elements' by next to nothing, and Bi's in Bi₂Se₃ by over half.", "The remaining notes are on the crystal's structure and ground state.", "The gap in r²SCAN+rVV10 is typically 20 to 30% too narrow, by our tests."], "caution": "The crystal's structure or ground state is in some doubt; see the notes after the results.", "values": {"sites": {"Ba": {"Vzz_1e21_V_per_m2": 12.8, "asymmetry": 0.27, "isotope": "137Ba", "quadrupole_coupling_size_MHz": 72.9, "highest_NQR_line_MHz": 36.9}, "Sb": {"Vzz_1e21_V_per_m2": 1.93, "asymmetry": 0.0, "Vzz_axis": "along c", "isotope": "121Sb", "quadrupole_coupling_size_MHz": 25.3, "highest_NQR_line_MHz": 7.58}}}, "structure": {"cell": {"a": 8.829, "c": 22.742}, "sites": [["Ba", "18e", 0.2907, 0, 0.25], ["Sb", "12c", 0, 0, 0.1434]], "relaxed_in": "r²SCAN+rVV10", "starting_structure": "a calculated one from the Alexandria database"}, "ground_state": {"method": "r²SCAN+rVV10", "program": "dft", "energy_above_hull_meV_per_atom": 109, "magnetic_order": "none"}, "notes_on_the_results": {"notes": ["By Löwdin's projections, Sb's p orbital along the axis of Vzz holds 1.37 electrons, and the two across it 1.37 each on average. These counts move charge from anions to cations, so they compare only between sites with like neighbours, and to about 0.03 electron. In our tests an imbalance of under 0.2 electron followed the gradient poorly.", "The remaining notes are on the crystal's structure and ground state.", "The crystal lies 109 meV per atom above another structure of this formula, one from our own calculations in space group Pnma."]}, "run_times": {"this_property": ["r²SCAN+rVV10 single point with electric field gradients (10 atoms, 108 k-points): 29 s on 4 vCPUs (Intel Xeon).", "r²SCAN+rVV10 single point (10 atoms, 108 k-points): 40 s on 4 vCPUs (Intel Xeon).", "Together these used 4.6 vCPU-minutes."]}}